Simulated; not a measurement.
{"formula": "SrNi2Ga2", "space_group": "I4/mmm", "property": "Bader charges", "method": {"name": "r²SCAN, with Bader's analysis of the density", "program": "our DFT code", "known_error": "In our tests on over 100 crystals, our DFT code's and VASP's mean charges of an element differed by 0.01 e in the median, and by about 0.3 e at most, in perchlorates, where our DFT code's match a calculation with all the electrons."}, "notes": ["A Bader charge is not an oxidation state: in a salt it's usually smaller, and in an alloy it also counts how the atoms share the space.", "Our own script averages the atoms' charges, and gives any maximum of the density on a bond between two like atoms of a non-metal or metalloid to those atoms.", "Electrons between the atoms, as in an electride, count as an atom's unless the density has a maximum there."], "caution": "The crystal's structure or ground state is in some doubt; see the notes after the results.", "values": {"mean_charges_e": {"Sr": 1.38, "Ni": -0.46, "Ga": -0.23}, "mean_basin_volumes_Å3": {"Sr": 18.4, "Ni": 16.5, "Ga": 19.7}}, "structure": {"cell": {"a": 4.151, "c": 10.547}, "sites": [["Sr", "2a", 0, 0, 0], ["Ni", "4d", 0, 0.5, 0.25], ["Ga", "4e", 0, 0, 0.357]], "relaxed_in": "r²SCAN", "starting_structure": "a calculated one from the Open Quantum Materials Database"}, "ground_state": {"method": "r²SCAN", "program": "our DFT code", "energy_above_hull_meV_per_atom": 49, "magnetic_order": "none"}, "notes_on_the_results": {"notes": ["The remaining notes are on the crystal's structure and ground state.", "Another structure of this formula, one from Alexandria in space group Fddd, lies 18 meV per atom below the crystal."]}, "run_times": {"this_property": ["Our DFT code, r²SCAN single point with Bader charges (5 atoms, 972 k-points): 14 s on 4 vCPUs (Intel Xeon)."]}}